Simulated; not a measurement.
{"formula": "Ca4InAl", "space_group": "C2/c", "property": "electric field gradients and quadrupole couplings", "method": {"name": "r²SCAN", "program": "dft", "known_error": "In our tests on 74 crystals, 83 quadrupole couplings of various elements lay typically 10% from the measured ones, and within 25% four times in five, though small ones can be far off."}, "notes": ["Spin–orbit coupling is left out, which can move the gradients at and beside In. In our tests it moved some heavy elements' by next to nothing, and Bi's in Bi₂Se₃ by over half."], "caution": "Some of these results are doubtful; see the notes after them.", "structure": {"cell": {"a": 9.538, "b": 14.671, "c": 5.899, "beta": 110.02}, "sites": [["Ca", "8f", 0.1225, 0.1787, 0.0698], ["Ca", "8f", 0.194, 0.4291, 0.3389], ["In", "4e", 0, 0.6343, 0.25], ["Al", "4e", 0, 0.0027, 0.25]], "relaxed_in": "r²SCAN", "starting_structure": "a calculated one from the Alexandria database"}, "values": {"sites": null}, "ground_state": {"method": "r²SCAN", "program": "dft", "energy_above_hull_meV_per_atom": 62, "magnetic_order": "none"}, "notes_on_the_results": {"notes": ["The gradients are for atoms at rest. Vzz is the tensor's principal value of largest size, in 10²¹ V/m², and η its asymmetry. C_Q is the size of eQVzz/h, for ²⁷Al, which has spin 5/2 and Q = +146.6 mb (Stone, IAEA, INDC(NDS)-0833, 2021). A site's number counts its element's sites in the structure's order. None is given as a value, since a gradient at Al didn't settle.", "The gradient at Al didn't settle, since its Vzz of about +1.77 changes by 0.49 on a coarser mesh of k-points.", "Vzz at other sites: Ca1 +2.62 (with η = 0.92, so of unsure sign), Ca2 −1.56 (with η = 0.93, so of unsure sign), In −7.84 (with η = 0.83, so of unsure sign).", "At another element's site that isn't called unsure, a coarser mesh of k-points may change the gradient by up to a quarter, or by 0.04 × 10²¹ V/m² where it is small."]}, "run_times": {"this_property": ["r²SCAN single point with electric field gradients, 2 runs (12 atoms): 17 s (256 k-points) and 22 s (539 k-points) on 16 vCPUs (AMD EPYC)."]}}